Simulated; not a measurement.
{"material": "amorphous SiO₂/largely crystalline HfO₂ with an oxide layer of 50% Ta and 50% W, at 3.6×10¹⁴ cations/cm²", "family": "thinner and thicker dipole layers between amorphous silica and largely crystalline hafnia", "design": {"dopant": "W", "codopant": "Ta", "share": 50, "cations": 4}, "added_cations_1e14_per_cm2": {"Ta": 1.81, "W": 1.81}, "method": "Learned potentials made this structure. NEP89 quenched the two films, and PET-MAD relaxed them, and then, with every mass set to 25 u, melted the middle of the stack at 5000 K, held it at 3200 K for 4.5 ps, cooled it to 1400 K in 9 ps and then to 100 K, and relaxed it. r²SCAN at 500 eV (PAW, Γ point, dipole correction) then relaxed it for up to 12 steps, towards 0.12 eV/Å. Atoms tagged 0 stayed where the potentials put them, and those tagged 2 moved as one body. The undoped stacks' and crystalline oxides' values were calculated beforehand in the DFT code, with the same PAW files. A threshold shift is the vacuum step of a blank, which is the same stack with a layer of HfO₂, less this stack's. The blank's layer has as many cations as this one. What HSE06 adds to the blank is taken from a blank with eight. No cell was tested for whether bonds still join the silica to the hafnia.", "check_against_measurements": "At this dose the method failed its check. With La, Al and Y, mean shifts from the blank were 0.165 V off, where predicting no shift gives 0.166, though the three came out in the measured order. From the stack with no layer, which wasn't the check's zero, they were 0.05 V off. The measured values were interpolated or scaled from other doses, and the other elements and quantities are unchecked at this one. Measured with Ta alone, in other stacks: about +0.1 V from a cap of unknown dose (Sato et al., VLSI Symposium 2008). No measured shift was compared for W.", "limits": "There is no silicon channel, gate metal or fixed charge, and the layer was put at the interface by hand. The potentials have no explicit long-range electrostatics. PET-MAD's energies favour large dipoles more than r²SCAN's do, so it probably exaggerates differences between layers. The slab's free faces can set its gap. The melt's height is fixed by an assumed volume for each oxide, which the added thickness mostly repeats.", "note": "This is one small glass. Its step scatters from glass to glass by 0.6 to 1.2 V, depending on the layer, so only the mean of many is a prediction. A state's shares are as the DFT code divides it among the atoms, and another division would give other shares.", "zero_of_the_shifts": "The blank only adds HfO₂ to HfO₂, which should shift nothing, yet its vacuum step lies 0.21 ± 0.05 V from that of the stack with no layer, for an unknown cause. So the zero of these shifts is unsure by about that much, and those from the blank were mostly more negative than the measured ones. This layer's mean shift is negative from the blank and positive from the stack with no layer, so the calculation doesn't show which way it moves a threshold.", "threshold_shift_of_all_cells_V": {"mean": -0.165, "standard_error": 0.078, "cells": 126, "mean_from_the_stack_with_no_layer": 0.047}, "r2SCAN": {"vacuum_step_hafnia_less_silica_eV": -2.356, "slab_gap_eV": 3.056, "highest_filled_state_shares": {"Si": 0.03, "O": 0.95, "Hf": 0.02, "W": 0.0, "Ta": 0.0}, "lowest_empty_state_shares": {"Si": 0.01, "O": 0.4, "Hf": 0.07, "W": 0.53, "Ta": 0.0}, "threshold_shift_V": 1.124, "largest_force_left_eV_per_angstrom": 0.113, "dopants": {"Ta": {"effective_coordination_number": 5.06, "oxygen_bond_angstrom": 1.931, "share_of_its_oxygens_on_Si": 0.0, "share_of_its_oxygens_on_Hf": 0.91}, "W": {"effective_coordination_number": 4.06, "oxygen_bond_angstrom": 1.793, "share_of_its_oxygens_on_Si": 0.22, "share_of_its_oxygens_on_Hf": 0.56}}, "Si_O_Si_bridges": 46, "oxygens_on_one_Si": 5, "O_O_bonds": 0}, "structure_from_the_learned_potentials": {"cell_angstrom": [10.5, 10.5, 29.0], "elements": "Si Si O O Si O Si O Si Si O O O O O O Si O O Si O O Si O O O O O Si O O O O Si O O Si Si O O Si O Si Si O O Si Si O O O O O O Si O O O O O O O Si O O Si O Si Si O O Si O O O Hf Hf O Hf Hf O Hf Hf O O O O O O Hf O O O O O O O O O Hf Hf O O O Hf Hf O O O Hf O O O O Hf O Hf O O Hf Hf O Hf Hf Hf Hf O O O O O Hf O Hf O O O O O Hf O O O Hf O W W Ta O O O O O O O O Ta O O", "tags": "101011110001111000100001101100000001100111100011101010011100011000010001112212221112122122111221222121121112122221211122121121211122221121211122111111111111111", "positions_angstrom": [[1.044, 4.185, 11.936], [3.743, 7.962, 6.445], [9.78, 9.206, 10.864], [6.683, 7.696, 8.34], [9.362, 6.269, 12.108], [1.242, 7.823, 9.77], [7.08, 9.241, 13.726], [2.711, 5.614, 9.455], [7.82, 4.75, 7.498], [2.595, 2.684, 7.775], [5.491, 1.182, 6.611], [3.697, 9.5, 12.461], [3.843, 7.785, 14.565], [7.288, 9.113, 15.388], [5.878, 9.685, 10.668], [7.615, 5.301, 9.017], [2.109, 6.927, 8.755], [10.08, 1.79, 8.611], [4.019, 3.17, 13.127], [6.416, 6.373, 9.225], [4.412, 10.348, 8.574], [3.906, 3.559, 8.094], [4.159, 0.345, 7.037], [8.498, 9.718, 13.149], [6.507, 7.824, 13.203], [9.396, 4.462, 7.335], [6.047, 10.392, 13.251], [4.587, 1.096, 11.12], [6.806, 7.455, 6.728], [1.114, 6.364, 7.623], [6.284, 1.548, 9.108], [2.072, 2.208, 9.211], [2.573, 7.153, 5.593], [4.028, 4.717, 9.215], [5.128, 5.672, 8.562], [0.465, 3.681, 10.476], [10.118, 7.995, 9.845], [6.64, 1.864, 7.542], [7.368, 5.939, 6.473], [2.476, 4.972, 12.04], [0.821, 1.265, 12.848], [9.868, 1.506, 13.731], [9.857, 9.135, 12.491], [9.496, 8.738, 6.8], [3.752, 9.564, 6.145], [1.523, 3.654, 7.101], [5.024, 10.244, 11.985], [0.598, 2.164, 9.881], [4.506, 4.14, 10.642], [0.493, 5.216, 5.405], [7.856, 5.778, 12.477], [6.892, 3.44, 7.265], [2.11, 1.034, 13.905], [9.544, 8.254, 8.361], [1.056, 6.641, 6.031], [9.469, 6.669, 10.526], [6.189, 6.793, 10.751], [0.569, 1.169, 11.181], [3.296, 7.754, 8.009], [2.926, 1.389, 6.884], [8.011, 1.134, 7.145], [0.662, 9.934, 13.042], [4.03, 4.448, 12.178], [10.473, 7.84, 5.848], [5.292, 7.533, 6.113], [9.605, 1.288, 7.117], [10.063, 10.273, 6.735], [5.307, 0.455, 9.778], [0.107, 3.94, 6.397], [7.954, 8.522, 6.258], [10.096, 2.412, 6.008], [6.383, 6.461, 12.318], [2.574, 4.422, 18.875], [0.467, 9.148, 19.948], [1.83, 4.036, 21.778], [8.549, 0.535, 23.16], [2.877, 9.59, 14.243], [4.548, 7.54, 21.584], [3.302, 0.537, 23.169], [5.963, 2.286, 22.059], [8.01, 7.431, 17.639], [1.646, 2.511, 18.013], [3.663, 2.178, 14.795], [9.8, 4.039, 21.574], [7.819, 4.178, 17.662], [9.799, 0.538, 21.577], [4.598, 2.29, 23.536], [5.746, 9.264, 20.018], [4.548, 0.54, 21.582], [0.716, 5.787, 22.059], [10.397, 5.141, 12.509], [9.371, 4.117, 14.977], [9.134, 10.349, 17.16], [9.797, 7.538, 21.574], [1.829, 7.539, 21.779], [8.501, 9.301, 19.281], [9.847, 2.289, 23.534], [7.407, 9.288, 23.583], [7.406, 5.783, 23.588], [3.568, 7.267, 16.337], [5.963, 9.287, 22.061], [4.132, 0.278, 15.116], [2.204, 5.852, 16.462], [2.156, 2.287, 23.595], [9.481, 7.519, 19.503], [9.733, 0.521, 19.375], [0.284, 7.469, 17.915], [2.157, 9.288, 23.594], [0.4, 2.401, 19.889], [3.301, 7.537, 23.171], [7.078, 0.537, 21.768], [4.548, 4.044, 21.584], [1.828, 0.537, 21.781], [2.729, 7.205, 18.707], [0.716, 2.286, 22.063], [5.769, 2.325, 20.005], [9.319, 3.826, 19.42], [5.53, 5.877, 19.906], [9.848, 9.283, 23.534], [8.552, 7.533, 23.16], [6.805, 5.815, 18.267], [7.405, 2.284, 23.582], [4.934, 0.577, 19.267], [4.522, 7.771, 19.501], [0.715, 9.286, 22.062], [1.682, 9.129, 18.259], [7.079, 4.037, 21.769], [3.335, 1.987, 19.192], [5.45, 3.249, 15.342], [5.348, 4.358, 17.851], [7.075, 7.535, 21.776], [3.301, 4.037, 23.17], [9.847, 5.784, 23.531], [8.551, 4.034, 23.158], [8.335, 5.761, 19.63], [3.496, 9.595, 18.975], [4.598, 5.788, 23.546], [1.015, 0.514, 18.241], [2.155, 5.788, 23.59], [4.369, 3.738, 19.504], [0.452, 5.909, 19.953], [7.828, 1.931, 15.913], [4.6, 9.289, 23.54], [5.961, 5.784, 22.067], [5.371, 1.627, 17.558], [9.456, 2.438, 15.241], [7.758, 9.246, 17.189], [6.401, 2.923, 16.825], [0.188, 4.222, 17.942], [8.486, 2.045, 19.184], [5.249, 7.219, 17.63], [1.166, 2.915, 12.89], [0.161, 2.128, 16.484], [6.324, 9.996, 17.797], [2.33, 8.857, 16.36], [5.114, 5.555, 12.765], [1.357, 5.761, 18.162], [9.858, 7.578, 12.949], [2.743, 2.756, 16.428]]}, "structure_after_r2SCAN": {"cell_angstrom": [10.5, 10.5, 29.0], "elements": "Si Si O O Si O Si O Si Si O O O O O O Si O O Si O O Si O O O O O Si O O O O Si O O Si Si O O Si O Si Si O O Si Si O O O O O O Si O O O O O O O Si O O Si O Si Si O O Si O O O Hf Hf O Hf Hf O Hf Hf O O O O O O Hf O O O O O O O O O Hf Hf O O O Hf Hf O O O Hf O O O O Hf O Hf O O Hf Hf O Hf Hf Hf Hf O O O O O Hf O Hf O O O O O Hf O O O Hf O W W Ta O O O O O O O O Ta O O", "tags": "101011110001111000100001101100000001100111100011101010011100011000010001112212221112122122111221222121121112122221211122121121211122221121211122111111111111111", "positions_angstrom": [[0.957, 4.225, 11.92], [3.743, 7.962, 6.445], [9.708, 9.212, 10.839], [6.683, 7.696, 8.34], [9.258, 6.296, 12.093], [1.218, 7.802, 9.786], [6.836, 9.224, 13.648], [2.713, 5.618, 9.464], [7.82, 4.75, 7.498], [2.595, 2.684, 7.775], [5.491, 1.182, 6.611], [3.462, 9.577, 12.365], [3.3, 7.728, 14.398], [7.007, 9.159, 15.305], [5.774, 9.694, 10.7], [7.615, 5.301, 9.017], [2.109, 6.927, 8.755], [10.08, 1.79, 8.611], [3.863, 3.038, 13.064], [6.416, 6.373, 9.225], [4.412, 10.348, 8.574], [3.906, 3.559, 8.094], [4.159, 0.345, 7.037], [8.242, 9.687, 13.032], [6.287, 7.777, 13.198], [9.396, 4.462, 7.335], [5.797, 10.388, 13.247], [4.493, 1.136, 11.055], [6.806, 7.455, 6.728], [1.114, 6.364, 7.623], [6.284, 1.548, 9.108], [2.072, 2.208, 9.211], [2.573, 7.153, 5.593], [4.028, 4.717, 9.215], [5.128, 5.672, 8.562], [0.436, 3.708, 10.449], [10.096, 7.993, 9.84], [6.64, 1.864, 7.542], [7.368, 5.939, 6.473], [2.423, 4.923, 12.045], [0.564, 1.349, 12.803], [9.516, 1.526, 13.517], [9.652, 9.143, 12.457], [9.496, 8.738, 6.8], [3.752, 9.564, 6.145], [1.523, 3.654, 7.101], [4.827, 10.282, 11.939], [0.588, 2.192, 9.853], [4.469, 4.095, 10.634], [0.493, 5.216, 5.405], [7.768, 5.777, 12.469], [6.892, 3.44, 7.265], [1.813, 1.09, 13.87], [9.544, 8.254, 8.361], [1.056, 6.641, 6.031], [9.388, 6.698, 10.52], [6.122, 6.769, 10.747], [0.5, 1.2, 11.151], [3.296, 7.754, 8.009], [2.926, 1.389, 6.884], [8.011, 1.134, 7.145], [0.419, 9.964, 13.058], [3.957, 4.353, 12.162], [10.473, 7.84, 5.848], [5.292, 7.533, 6.113], [9.605, 1.288, 7.117], [10.063, 10.273, 6.735], [5.286, 0.473, 9.771], [0.107, 3.94, 6.397], [7.954, 8.522, 6.258], [10.096, 2.412, 6.008], [6.274, 6.407, 12.308], [1.951, 4.51, 18.706], [-0.178, 9.232, 19.762], [1.118, 4.123, 21.617], [7.838, 0.622, 22.999], [2.497, 9.613, 14.071], [3.837, 7.628, 21.424], [2.591, 0.624, 23.009], [5.252, 2.373, 21.898], [7.391, 7.514, 17.563], [1.086, 2.604, 17.816], [3.365, 2.146, 14.773], [9.089, 4.126, 21.413], [7.292, 4.331, 17.507], [9.088, 0.625, 21.417], [3.887, 2.377, 23.375], [5.07, 9.347, 19.858], [3.837, 0.628, 21.421], [0.005, 5.874, 21.899], [10.36, 5.236, 12.481], [8.876, 4.129, 14.716], [8.598, 10.502, 17.15], [9.086, 7.625, 21.414], [1.118, 7.626, 21.619], [7.852, 9.385, 19.162], [9.136, 2.376, 23.373], [6.696, 9.375, 23.423], [6.695, 5.87, 23.428], [2.963, 7.29, 16.167], [5.252, 9.374, 21.901], [3.778, 0.235, 15.043], [1.564, 5.902, 16.296], [1.445, 2.374, 23.434], [8.837, 7.593, 19.342], [9.133, 0.643, 19.18], [-0.361, 7.542, 17.735], [1.446, 9.375, 23.433], [-0.262, 2.487, 19.729], [2.59, 7.624, 23.01], [6.367, 0.624, 21.607], [3.837, 4.131, 21.423], [1.117, 0.624, 21.62], [2.064, 7.292, 18.552], [0.005, 2.374, 21.902], [5.112, 2.392, 19.852], [8.706, 3.944, 19.236], [4.859, 5.962, 19.762], [9.137, 9.37, 23.373], [7.841, 7.62, 23.0], [6.172, 5.9, 18.145], [6.694, 2.372, 23.422], [4.294, 0.659, 19.062], [3.855, 7.853, 19.333], [0.004, 9.373, 21.902], [1.049, 9.218, 18.045], [6.368, 4.124, 21.608], [2.725, 2.065, 19.018], [5.064, 3.399, 15.294], [4.824, 4.373, 17.761], [6.364, 7.622, 21.615], [2.59, 4.124, 23.01], [9.136, 5.871, 23.37], [7.84, 4.121, 22.998], [7.663, 5.846, 19.533], [2.862, 9.671, 18.761], [3.887, 5.875, 23.385], [0.455, 0.622, 18.102], [1.444, 5.875, 23.43], [3.738, 3.826, 19.344], [-0.232, 5.965, 19.779], [7.361, 1.975, 15.729], [3.889, 9.376, 23.379], [5.25, 5.872, 21.906], [4.84, 1.687, 17.378], [8.979, 2.459, 14.998], [7.231, 9.345, 17.131], [5.982, 2.969, 16.749], [-0.422, 4.292, 17.751], [7.855, 2.162, 18.93], [4.608, 7.261, 17.489], [0.9, 2.986, 12.922], [-0.322, 2.209, 16.254], [5.714, 10.017, 17.612], [1.775, 8.91, 16.173], [5.052, 5.444, 12.768], [0.715, 5.844, 17.974], [9.688, 7.608, 12.962], [2.293, 2.764, 16.32]]}, "run_times": ["melt and quench of 2 cells with the learned potential PET-MAD, 64 runs (159 atoms): 2,509 to 5,052 s each on 4 vCPUs (AMD EPYC, Intel Xeon).", "r²SCAN relaxation, 128 runs (159 atoms): 104 to 680 s each on 16 vCPUs (AMD EPYC, Intel Xeon).", "HSE06 single point, 4 runs (159 atoms): 399 to 726 s each on 16 vCPUs (AMD EPYC)."]}